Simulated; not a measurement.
{"subject": "A step of wet etching: the Si–N bond of Si(NH₂)₃–NHSiF₃, attacked in water by OH⁻, with 3 further water molecules", "context": "The cluster is a free molecule that stands for one site of silicon nitride, with no lattice to hold it. The etchant is met in TMAH, KOH and ammonia baths. Clusters and etchants are crossed systematically, so this needn't be a workable etch, and one step's rate isn't a film's etch rate.", "cluster_smiles": "N[Si:1](N)(N)[NH:2][Si](F)(F)F", "etchant_smiles": "[OH-:3]", "numbered_atoms": "1 is the centre, 2 leaves it, and 3 or an atom like it attacks. Protons on N, O, S and halogens are free to move, so the names are of the starting forms.", "total_charge": -1, "method": {"search": "A learned potential (OrbMol-v2), with a correction for the solvent that we fitted to DFT, searched at random for the complexes, intermediates and saddles, with protons passing directly or by way of the other molecules. It kept only paths on which the named etchant breaks the named bond, though a water may bind the centre too, and which leave the cluster's other bonds whole. So an attack by another of the molecules, on another bond or on a capping group may be faster. Most of that search ran on a quicker network that we taught to copy the potential, which then refined the lowest. All structures are closed shells, so no path by way of radicals, or of the solid's own electrons and holes, was searched.", "structures_and_vibrations": "B3LYP-D4 in PySCF, in a C-PCM continuum of water with SMD's radii (but at least 2 Å for metals), then converged the lowest candidates, followed each saddle downhill to both its ends by relaxations in short steps, and gave the vibrations, by differences of its forces. Its basis is def2-SVP on H to F, and def2-TZVP on heavier atoms without the main groups' f functions, with diffuse functions on N, chalcogens and halogens. Every structure, vibration and energy here is from DFT or beyond. ", "energies": "Final energies are single points by PySCF, in the def2-TZVPD basis with density fitting, in SMD's continuum of water at 25 °C, with SMD18's radii for Br and I and at least 2 Å for each metal. Elements past Kr have def2's scalar-relativistic core potentials, and there is no other relativity, no spin–orbit coupling and no counterpoise correction. The second continuum is C-PCM, with 1.2 times the van der Waals radii (1.32 Å for H, and at least 2.4 Å for metals) and no surface tensions. The values in a vacuum are on the same structures. There most ions with two or more negative charges don't bind their last electrons, which only the basis holds in. CCSD(T) is a composite estimate of its basis limit in a vacuum, with ωB97M-V's solvation energy added: Hartree–Fock in quadruple zeta, MP2's correlation extrapolated from triple and quadruple zeta (both by PySCF), and Psi4's DLPNO-CCSD(T) less its local MP2 in triple zeta, with its normal cut-offs, but for a tight one on pairs and looser ones on triples. The bases are jun-cc-pV(n+d)Z for H, B to F and Al to Cl, cc-pwCVnZ for the d block, and aug-cc-pwCVnZ less its highest diffuse shell for the heavier p block, with core potentials from Cu on. The d block's outer cores and the heavier p block's d shells are correlated, and other cores are frozen. On 14 small reactions of ours, the local approximation was 0.014 eV (0.6% of their mean size) from canonical CCSD(T) on average, and at most 0.04 eV (3%), and bound every complex a little too weakly.", "charges_and_bond_orders": "Charges, Wiberg's bond orders (both in intrinsic atomic orbitals) and frontier levels are ωB97M-V's in SMD. Atoms are numbered by their lines in that point's own structure, and angles are in degrees.", "free_energies": "A free energy adds to each method's energy the zero-point and thermal terms of a rigid rotor and harmonic oscillator, with Grimme's free-rotor entropy for soft modes, at 1 mol/L. Each state is the lowest arrangement that was found for it, with no symmetry number or entropy of conformers, so values are for one bond. Changes of conformer and of hydrogen bonds, the moves of protons away from an intermediate's centre or within the reactants' and products' complexes, and a metal's uptake of water are all taken to be fast.", "barriers_and_rates": "The barrier is the largest rise in free energy along the path, from the separate reactants, their complex, or any intermediate that is reached before that rise's top. B3LYP-D4, with estimated thermal terms, judges which minima off the path are so reached. But where such a minimum seemed deep enough to raise the barrier, and its way in lay within about 30 kJ/mol of that top, ωB97M-V at 25 °C settles it for all methods. Every method's barrier is along the path that is lowest by ωB97M-V, which needn't be its own lowest. Rates are Eyring's, with no tunnelling or recrossing. The continuum is that of pure water at 25 °C at every temperature, which is a rough stand-in for a hot or concentrated bath, and its own entropy is counted in the energy. Bringing molecules together costs a gas's entropy here, so a barrier from the separate reactants probably grows too fast with temperature, by roughly 15 kJ/mol in 100 K, and these rates give no reliable activation energy."}, "known_errors": "These calculations missed their check against measurements, in every method. On 31 measured rates of molecules in water, ωB97M-V's barriers are 13 kJ/mol (17%) off on average, which is over a hundredfold in rate. It orders 49 of 53 clearly different pairs of molecules' rates rightly, but its differences are about as far off as the measured ones are large. Against 19 etch rates of Si, Ge and their compounds, each taken as one site's barrier, it's 27 kJ/mol (30%) off, and orders only 16 of 21 clear pairs rightly, so it doesn't predict selectivities. Its 22 activation energies are 30 kJ/mol (51%) too low on average. No molecule tested an oxidation, fluoride's attack on Si, or any bond of Si or Ge but Si–O, and nothing tested HfO₂, ZrO₂, a low-k film or any III–V compound but AlN. For Si–N bonds, ωB97M-V's barriers are 38 kJ/mol (40%) too low on average against six etch rates of silicon nitride, and they wrongly make it faster than silica in dilute HF. Water's own path also runs in such a bath, so a barrier above water's doesn't mean that this etchant slows the step. In our own tests, three new searches in place of the one, with an earlier and less thorough way of following them up, moved 102 barriers by 4 kJ/mol (6%) on average, 13 of them by over 10, and by at most 26. Converging and vibrating the structures again in a triple-zeta basis on every atom moved 21 smaller cases' barriers by 1.2 kJ/mol (1.4%) on average, and by at most 4. The forces leave out the grid's response. Adding it, on a finer grid, moved 34 structures' free energies by 0.3 kJ/mol on average (0.4% of a typical barrier), and by at most 3.", "separate_reactants": {"about": "The zero of every level is the cluster alone at 1 mol/L, and the etchant together with its waters at 1 mol/L, each in the continuum.", "cluster": {"centre": "Si2", "centre's_charge": 1.75, "centre's_neighbours": [{"atoms": "Si2–N5", "group": "NH(Si), which leaves", "length_ang": 1.757, "bond_order": 0.67, "charge": -1.23, "hydrogen_bonds_accepted": 0}, {"atoms": "Si2–N1", "group": "NH₂", "length_ang": 1.707, "bond_order": 0.84, "charge": -1.05, "hydrogen_bonds_accepted": 0, "angle_from_the_leaving_atom": 119}, {"atoms": "Si2–N3", "group": "NH₂", "length_ang": 1.72, "bond_order": 0.79, "charge": -1.05, "hydrogen_bonds_accepted": 0, "angle_from_the_leaving_atom": 101}, {"atoms": "Si2–N4", "group": "NH₂", "length_ang": 1.71, "bond_order": 0.83, "charge": -1.05, "hydrogen_bonds_accepted": 0, "angle_from_the_leaving_atom": 103}], "highest_filled_eV": -9.478, "lowest_empty_eV": 0.656}, "etchant_with_its_waters": {"molecules": "OH⁻ + 3 H₂O", "highest_filled_eV": -9.85}}, "mechanism": "associative: the centre takes a new group, and the bond breaks afterwards", "lowest_path_found": [{"point": "the reactants' complex", "molecules": "Si₂H₆N₄F₃⁻ + 4 H₂O", "free_energy_at_25_C_kJ_per_mol": {"ωB97M-V": 17.2, "PBE0-D3(BJ)": 12.1, "r²SCAN-D4": 13.5, "LC-ωPBE-D3(BJ)": 19.8, "ωB97M-V in C-PCM": 23.3}, "energy_without_thermal_terms_by_ωB97M-V_kJ_per_mol": -51.0, "centre": "Si2", "centre's_charge": 1.72, "centre's_neighbours": [{"atoms": "Si2–N5", "group": "N(Si), which leaves", "length_ang": 1.687, "bond_order": 0.87, "charge": -1.4, "hydrogen_bonds_accepted": 2}, {"atoms": "Si2–N1", "group": "NH₂", "length_ang": 1.751, "bond_order": 0.73, "charge": -1.0, "hydrogen_bonds_accepted": 1, "angle_from_the_leaving_atom": 107}, {"atoms": "Si2–N3", "group": "NH₂", "length_ang": 1.751, "bond_order": 0.73, "charge": -1.01, "hydrogen_bonds_accepted": 1, "angle_from_the_leaving_atom": 109}, {"atoms": "Si2–N4", "group": "NH₂", "length_ang": 1.726, "bond_order": 0.8, "charge": -1.05, "hydrogen_bonds_accepted": 0, "angle_from_the_leaving_atom": 120}]}, {"point": "saddle 1", "what": "Between the two ends of its descents, Si2–O10 forms and H22 moves from O10 to O11.", "unstable_mode_per_cm": "168i", "that_mode_mostly_changes": ["Si2–O10", "O11–H22", "O10–H22"], "free_energy_at_25_C_kJ_per_mol": {"ωB97M-V": 68.2, "PBE0-D3(BJ)": 67.5, "r²SCAN-D4": 61.8, "LC-ωPBE-D3(BJ)": 73.2, "ωB97M-V in C-PCM": 72.2}, "energy_without_thermal_terms_by_ωB97M-V_kJ_per_mol": -8.1, "centre": "Si2", "centre's_charge": 1.72, "centre's_neighbours": [{"atoms": "Si2–N5", "group": "NH(Si), which leaves", "length_ang": 1.802, "bond_order": 0.62, "charge": -1.22, "hydrogen_bonds_accepted": 0}, {"atoms": "Si2–N1", "group": "NH₂", "length_ang": 1.742, "bond_order": 0.77, "charge": -1.01, "hydrogen_bonds_accepted": 1, "angle_from_the_leaving_atom": 100}, {"atoms": "Si2–N3", "group": "NH₂", "length_ang": 1.746, "bond_order": 0.76, "charge": -1.0, "hydrogen_bonds_accepted": 1, "angle_from_the_leaving_atom": 96}, {"atoms": "Si2–N4", "group": "NH₂", "length_ang": 1.737, "bond_order": 0.78, "charge": -1.04, "hydrogen_bonds_accepted": 0, "angle_from_the_leaving_atom": 96}, {"atoms": "Si2–O10", "group": "OH₂", "length_ang": 2.287, "bond_order": 0.22, "charge": -0.81, "hydrogen_bonds_accepted": 0, "angle_from_the_leaving_atom": 179}], "other_changing_bonds": [{"atoms": "O10–H22", "length_ang": 1.093, "bond_order": 0.56}, {"atoms": "O11–H22", "length_ang": 1.387, "bond_order": 0.3}]}, {"point": "intermediate 1", "what": "an adduct", "molecules": "Si₂H₈N₄OF₃⁻ + 3 H₂O", "free_energy_at_25_C_kJ_per_mol": {"ωB97M-V": 28.8, "PBE0-D3(BJ)": 31.6, "r²SCAN-D4": 26.1, "LC-ωPBE-D3(BJ)": 35.6, "ωB97M-V in C-PCM": 28.7}, "energy_without_thermal_terms_by_ωB97M-V_kJ_per_mol": -55.8, "centre": "Si2", "centre's_charge": 1.71, "centre's_neighbours": [{"atoms": "Si2–N5", "group": "NH(Si), which leaves", "length_ang": 1.917, "bond_order": 0.5, "charge": -1.22, "hydrogen_bonds_accepted": 0}, {"atoms": "Si2–N1", "group": "NH₂", "length_ang": 1.784, "bond_order": 0.69, "charge": -0.99, "hydrogen_bonds_accepted": 1, "angle_from_the_leaving_atom": 91}, {"atoms": "Si2–N3", "group": "NH₂", "length_ang": 1.779, "bond_order": 0.7, "charge": -1.0, "hydrogen_bonds_accepted": 1, "angle_from_the_leaving_atom": 89}, {"atoms": "Si2–N4", "group": "NH₂", "length_ang": 1.747, "bond_order": 0.78, "charge": -1.04, "hydrogen_bonds_accepted": 0, "angle_from_the_leaving_atom": 90}, {"atoms": "Si2–O10", "group": "OH", "length_ang": 1.816, "bond_order": 0.51, "charge": -0.92, "hydrogen_bonds_accepted": 1, "angle_from_the_leaving_atom": 178}]}, {"point": "saddle 2", "what": "Between the two ends of its descents, Si2–N5 breaks.", "unstable_mode_per_cm": "121i", "that_mode_mostly_changes": ["Si2–N5"], "free_energy_at_25_C_kJ_per_mol": {"ωB97M-V": 50.3, "PBE0-D3(BJ)": 52.3, "r²SCAN-D4": 47.9, "LC-ωPBE-D3(BJ)": 60.7, "ωB97M-V in C-PCM": 52.6}, "energy_without_thermal_terms_by_ωB97M-V_kJ_per_mol": -28.7, "centre": "Si2", "centre's_charge": 1.76, "centre's_neighbours": [{"atoms": "Si2–N5", "group": "NH(Si), which leaves", "length_ang": 2.554, "bond_order": 0.18, "charge": -1.24, "hydrogen_bonds_accepted": 1}, {"atoms": "Si2–N1", "group": "NH₂", "length_ang": 1.722, "bond_order": 0.81, "charge": -1.04, "hydrogen_bonds_accepted": 0, "angle_from_the_leaving_atom": 82}, {"atoms": "Si2–N3", "group": "NH₂", "length_ang": 1.752, "bond_order": 0.73, "charge": -0.99, "hydrogen_bonds_accepted": 1, "angle_from_the_leaving_atom": 83}, {"atoms": "Si2–N4", "group": "NH₂", "length_ang": 1.749, "bond_order": 0.74, "charge": -1.0, "hydrogen_bonds_accepted": 1, "angle_from_the_leaving_atom": 80}, {"atoms": "Si2–O10", "group": "OH", "length_ang": 1.703, "bond_order": 0.66, "charge": -0.94, "hydrogen_bonds_accepted": 0, "angle_from_the_leaving_atom": 178}]}, {"point": "the products' complex", "molecules": "SiH₆N₃O⁻ + SiH₂NF₃ + 3 H₂O", "free_energy_at_25_C_kJ_per_mol": {"ωB97M-V": -16.3, "PBE0-D3(BJ)": -16.4, "r²SCAN-D4": -23.9, "LC-ωPBE-D3(BJ)": -10.6, "ωB97M-V in C-PCM": -15.7}, "energy_without_thermal_terms_by_ωB97M-V_kJ_per_mol": -83.6, "centre": "Si2", "centre's_charge": 1.75, "centre's_neighbours": [{"atoms": "Si2–N5", "group": "NH₂(Si), which leaves", "length_ang": 3.746, "bond_order": 0, "charge": -1.09, "hydrogen_bonds_accepted": 0}, {"atoms": "Si2–N1", "group": "NH₂", "length_ang": 1.759, "bond_order": 0.7, "charge": -1.02, "hydrogen_bonds_accepted": 1}, {"atoms": "Si2–N3", "group": "NH₂", "length_ang": 1.733, "bond_order": 0.78, "charge": -1.06, "hydrogen_bonds_accepted": 0}, {"atoms": "Si2–N4", "group": "NH₂", "length_ang": 1.729, "bond_order": 0.79, "charge": -1.06, "hydrogen_bonds_accepted": 0}, {"atoms": "Si2–O10", "group": "O", "length_ang": 1.609, "bond_order": 0.88, "charge": -1.05, "hydrogen_bonds_accepted": 3}]}], "barrier": {"at_25_C_kJ_per_mol": {"ωB97M-V": 68.2, "PBE0-D3(BJ)": 67.5, "r²SCAN-D4": 61.8, "LC-ωPBE-D3(BJ)": 73.2, "ωB97M-V in C-PCM": 72.2}, "range_over_the_methods_kJ_per_mol": 11.4, "that_range_as_percent_of_ωB97M-V's_barrier": 17, "by_ωB97M-V_it_runs": "from the separate reactants to saddle 1", "its_parts_by_ωB97M-V_kJ_per_mol": {"energy_in_a_vacuum": -53.1, "the_continuum": 45.0, "zero_point_energy": 14.6, "thermal_enthalpy": -6.6, "minus_T_times_entropy": 68.3}, "the_same_rise_by_the_structures'_B3LYP-D4_kJ_per_mol": 74.7}, "rates": [{"celsius": 25, "barrier_by_ωB97M-V_kJ_per_mol": 68.2, "log10_of_the_rate_per_second_with_1_mol_per_L_of_etchant": {"ωB97M-V": 0.8, "PBE0-D3(BJ)": 1.0, "r²SCAN-D4": 2.0, "LC-ωPBE-D3(BJ)": 0.0, "ωB97M-V in C-PCM": 0.1}, "log10_of_the_dilute_rate_constant_from_the_separate_reactants_by_ωB97M-V_L_per_mol_s": 0.8}, {"celsius": 80, "barrier_by_ωB97M-V_kJ_per_mol": 80.5, "log10_of_the_rate_per_second_with_1_mol_per_L_of_etchant": {"ωB97M-V": 1.0, "PBE0-D3(BJ)": 1.1, "r²SCAN-D4": 1.9, "LC-ωPBE-D3(BJ)": 0.2, "ωB97M-V in C-PCM": 0.4}}], "net_reaction": {"about": "That bond's reaction with the neutral reagent, between separate molecules in the continuum with no explicit water, each at 1 mol/L but for water, which is pure. Against eight measured equilibria, ωB97M-V's net reactions are 28 kJ/mol (109%) too favourable for the four in which HF replaces a borate's OH, and 6 (47%) off on average for the rest.", "smiles": "N[Si](N)(N)N[Si](F)(F)F + O >> N[Si](F)(F)F + N[Si](N)(N)O", "free_energy_at_25_C_kJ_per_mol": {"ωB97M-V": -38.8, "PBE0-D3(BJ)": -36.0, "r²SCAN-D4": -40.6, "LC-ωPBE-D3(BJ)": -35.6, "CCSD(T)": -38.8, "ωB97M-V in C-PCM": -42.6}, "energy_without_thermal_terms_by_ωB97M-V_kJ_per_mol": -18.6}, "other_saddles_or_held_points": {"about": "These are the structures' own B3LYP-D4 energies, with no thermal terms, above the reactants' complex. None is on the paths above.", "list": [{"between": ["an adduct", "a side reaction's product"], "is_a_saddle": true, "energy_kJ_per_mol": 23.9, "changing_bonds_ang": ["Si–N 2.13", "O–H 1.13", "O–H 1.32"]}, {"between": ["intermediate 1", "a side reaction's product"], "is_a_saddle": true, "energy_kJ_per_mol": 29.6, "changing_bonds_ang": ["N–H 1.34", "Si–O 2.62", "O–H 1.18"]}, {"between": ["intermediate 1", "an adduct"], "is_a_saddle": true, "energy_kJ_per_mol": 30.7, "changing_bonds_ang": ["N–H 1.30", "O–H 1.22"]}, {"between": ["an adduct", "a side reaction's product"], "is_a_saddle": true, "energy_kJ_per_mol": 34.2, "changing_bonds_ang": ["N–H 1.22", "Si–O 2.84", "O–H 1.31"]}, {"between": ["an adduct", "an adduct"], "is_a_saddle": true, "energy_kJ_per_mol": 44.3, "changing_bonds_ang": ["N–H 1.25", "O–H 1.27"]}, {"between": ["the products' complex", "a side reaction's product"], "is_a_saddle": true, "energy_kJ_per_mol": 51.7, "changing_bonds_ang": ["Si–N 1.92", "Si–N 2.73"]}, {"between": ["the products' complex", "an adduct"], "is_a_saddle": true, "energy_kJ_per_mol": 53.7, "changing_bonds_ang": ["Si–N 2.58"]}, {"between": ["the reactants' complex", "a side reaction's product"], "is_a_saddle": true, "energy_kJ_per_mol": 57.5, "changing_bonds_ang": ["Si–O 2.63", "N–Si 2.96"]}, {"between": ["the products' complex", "an adduct"], "is_a_saddle": true, "energy_kJ_per_mol": 59.8, "changing_bonds_ang": ["Si–N 2.63", "O–H 1.49", "O–H 1.04"]}, {"between": ["an adduct", "an adduct"], "is_a_saddle": true, "energy_kJ_per_mol": 62.3, "changing_bonds_ang": ["N–H 1.21", "O–H 1.32"]}, {"between": ["the reactants' complex", "an adduct"], "is_a_saddle": true, "energy_kJ_per_mol": 77.3, "changing_bonds_ang": ["Si–O 2.53", "O–H 1.04", "O–H 1.50"]}]}, "starts_in_the_search": 7919, "series": ["Si(NH₂)₃ bound to N, in which what changes is the group that leaves", "Si(NH₂)₃–NHSiF₃ with each etchant"], "structures_ang": {"the separate cluster": ["N 0.958 1.540 -1.154", "Si -0.173 0.371 -0.635", "N -1.023 1.132 0.652", "N -0.908 -0.220 -2.062", "N 0.402 -1.086 0.161", "Si 0.631 -1.305 1.794", "F -0.702 -1.359 2.674", "F 1.518 -0.186 2.509", "F 1.370 -2.691 2.084", "H 1.450 2.126 -0.484", "H 1.519 1.382 -1.987", "H -1.227 2.128 0.588", "H -1.792 0.649 1.112", "H -1.236 0.429 -2.774", "H -1.487 -1.055 -2.037", "H 0.701 -1.854 -0.442"], "the reactants' complex": ["N 1.775 -0.674 -0.749", "Si 0.638 -0.231 0.506", "N 0.513 -1.336 1.859", "N 1.376 1.157 1.219", "N -0.872 -0.106 -0.238", "Si -2.376 0.157 0.292", "F -2.628 1.441 1.242", "F -3.096 -1.020 1.137", "F -3.437 0.404 -0.901", "O -1.013 -0.149 3.891", "O 2.263 1.453 -2.470", "O -1.012 -1.934 -2.354", "O -0.560 1.668 -2.475", "H 2.702 -0.948 -0.419", "H 1.446 -1.391 -1.397", "H 1.390 -1.579 2.324", "H 0.006 -2.201 1.669", "H 0.972 1.536 2.073", "H 1.663 1.919 0.608", "H -0.928 -1.385 -3.147", "H -1.896 -0.537 3.809", "H 2.665 2.161 -1.945", "H 2.129 0.697 -1.824", "H -0.481 -0.582 3.165", "H -0.968 -1.282 -1.599", "H -0.688 1.059 -1.704", "H 0.416 1.703 -2.570"], "saddle 1": ["N 0.704 -0.846 -0.979", "Si -0.582 0.151 -0.357", "N -0.371 0.813 1.244", "N -2.146 -0.130 -1.060", "N -0.245 1.685 -1.241", "Si -0.879 2.121 -2.704", "F -2.427 2.534 -2.723", "F -0.777 1.024 -3.866", "F -0.134 3.412 -3.296", "O -0.966 -1.798 0.778", "O 0.732 -2.491 2.447", "O 2.690 -1.506 0.969", "O 2.381 1.123 1.889", "H 0.506 -1.842 -1.056", "H 0.460 2.309 -0.849", "H -0.721 1.765 1.353", "H -0.682 0.252 2.033", "H -2.851 0.594 -0.928", "H -2.578 -1.042 -0.926", "H -1.817 -1.761 1.237", "H 1.414 1.085 1.668", "H -0.233 -2.088 1.535", "H 0.624 -1.947 3.240", "H 2.113 -1.212 0.220", "H 2.006 -1.908 1.596", "H 1.104 -0.515 -1.856", "H 2.674 0.219 1.632"], "intermediate 1": ["N 0.129 -1.077 -1.081", "Si -1.149 -0.154 -0.245", "N -0.670 0.779 1.192", "N -2.789 -0.182 -0.844", "N -0.789 1.382 -1.335", "Si 0.449 2.459 -1.332", "F 1.946 1.871 -1.395", "F 0.530 3.422 -0.048", "F 0.397 3.476 -2.577", "O -1.426 -1.642 0.757", "O 0.754 -2.695 1.988", "O 2.507 -1.275 0.225", "O 2.057 0.953 1.846", "H -0.048 -2.081 -1.119", "H -1.285 1.342 -2.227", "H -0.961 1.755 1.193", "H -0.941 0.368 2.084", "H -3.228 0.638 -1.251", "H -3.477 -0.823 -0.459", "H -2.116 -1.519 1.424", "H 1.091 0.918 1.599", "H -0.054 -2.310 1.555", "H 1.491 -2.319 1.467", "H 1.648 -1.153 -0.307", "H 3.168 -1.598 -0.403", "H 0.335 -0.753 -2.024", "H 2.431 0.220 1.315"], "saddle 2": ["N 1.705 1.922 0.790", "Si 0.199 1.291 0.243", "N 0.126 0.466 -1.300", "N -1.034 0.739 1.355", "N 1.233 -0.917 1.004", "Si 2.665 -1.447 0.434", "F 3.153 -2.934 0.852", "F 2.668 -1.510 -1.179", "F 4.008 -0.596 0.748", "O -0.466 2.789 -0.219", "O -3.001 -0.804 0.100", "O -2.398 0.297 -2.409", "O -0.804 -2.653 0.183", "H 2.297 1.384 1.412", "H 1.747 2.917 1.001", "H -1.294 2.731 -0.715", "H -1.469 0.358 -2.026", "H -0.758 0.051 2.051", "H -1.514 1.507 1.827", "H 1.150 -0.937 2.023", "H 0.480 -0.487 -1.310", "H -1.604 -2.090 0.121", "H -2.343 -0.208 0.560", "H 0.611 0.985 -2.035", "H -2.952 -0.499 -0.833", "H -2.326 -0.326 -3.147", "H -0.079 -2.025 0.470"], "the products' complex": ["N 0.307 -0.589 -1.799", "Si -0.788 0.678 -1.261", "N -2.455 0.538 -1.716", "N -0.222 2.034 -2.171", "N -0.102 -1.747 1.511", "Si 1.434 -2.269 1.808", "F 2.307 -2.786 0.570", "F 1.450 -3.504 2.822", "F 2.345 -1.124 2.450", "O -0.708 0.713 0.346", "O -2.842 0.671 1.862", "O 2.801 0.315 -0.798", "O 1.508 1.659 1.353", "H 0.345 -0.747 -2.807", "H 0.190 -1.494 -1.343", "H -2.692 0.420 -2.699", "H -3.066 -0.038 -1.141", "H 0.775 2.239 -2.180", "H -0.753 2.902 -2.138", "H -0.320 -0.824 1.069", "H -0.881 -2.401 1.474", "H -2.036 0.718 1.254", "H -3.372 1.447 1.631", "H 2.475 0.820 -0.021", "H 1.963 -0.042 -1.199", "H 0.631 1.298 0.995", "H 1.707 1.116 2.129"]}, "run_times": ["search by a learned potential (OrbMol-v2) plus a model of solvation (27 atoms): 699 s on 32 vCPUs (AMD EPYC).", "convergence of saddles, with the descents to their ends, by B3LYP-D4 in C-PCM water, in PySCF, 13 runs (27 atoms): 93 to 2,817 s each on 8 vCPUs (AMD EPYC, Intel Xeon).", "relaxation of the lowest candidates by B3LYP-D4 in C-PCM water, in PySCF, 5 runs (16 to 27 atoms): 146 to 601 s each on 8 vCPUs (AMD EPYC, Intel Xeon).", "vibrations by B3LYP-D4 in C-PCM water, in PySCF, 5 runs (27 atoms): 414 to 773 s each on 32 vCPUs (AMD EPYC, Intel Xeon).", "def2-TZVPD single points in PySCF, in four functionals in SMD water, and in ωB97M-V also in C-PCM and a vacuum, 6 runs (27 atoms): 464 to 729 s each on 8 vCPUs (AMD EPYC, Intel Xeon).", "search by a learned potential (OrbMol-v2) plus a model of solvation, 3 runs (11 to 16 atoms): 99 to 298 s each on 16 vCPUs (AMD EPYC, Intel Xeon).", "vibrations by B3LYP-D4 in C-PCM water, in PySCF (16 atoms): 237 s on 16 vCPUs (AMD EPYC).", "relaxation of the lowest candidates by B3LYP-D4 in C-PCM water, in PySCF, 4 runs (3 to 12 atoms): 17 to 146 s each on 4 vCPUs (AMD EPYC).", "vibrations by B3LYP-D4 in C-PCM water, in PySCF, 4 runs (3 to 12 atoms): 7 to 191 s each on 4 vCPUs (AMD EPYC).", "search by a learned potential (OrbMol-v2) plus a model of solvation, 2 runs (3 to 7 atoms): 10 to 131 s each on 4 vCPUs (AMD EPYC).", "def2-TZVPD single points in PySCF, in four functionals in SMD water, and in ωB97M-V also in C-PCM and a vacuum, 5 runs (3 to 16 atoms): 18 to 313 s each on 4 vCPUs (AMD EPYC, Intel Xeon)."]}